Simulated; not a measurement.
{"formula": "RbI", "space_group": "Fm-3m", "property": "an insulator's quasiparticle gap, as photoemission measures it", "method": {"name": "G₀W₀, starting from the crystal as relaxed in r²SCAN+rVV10", "program": "dft", "settings": {"start": "HSE06"}, "as_run": ["G₀W₀ from HSE06, by the DFT code, on the structure that r²SCAN+rVV10 relaxed in the DFT code, with the screening's full dependence on frequency and without spin–orbit coupling or phonons."], "by_quantity": ["band gap, least direct gap: G₀W₀ from HSE06"], "in_general": "One step of many-body perturbation theory corrects a starting functional's band edges for screened exchange and correlation. Excitons, phonons and spin–orbit coupling, which usually lower absorption edges, are left out. Started from r²SCAN it averaged 0.1 eV above 24 simple solids' measured gaps, and started from HSE06 0.3, scattering by 0.2. From r²SCAN, shallow filled d levels left gaps too narrow, by 1.4 eV in CuCl and 0.5 in ZnO, probably partly because our basis is incomplete. The DFT code calculates the quasiparticle levels. Our own scripts extrapolate them in plane waves and k-points, interpolate the corrections onto the crystal's denser bands, and for heavy atoms may estimate spin–orbit coupling from its effect in r²SCAN."}, "notes": ["G₀W₀ from HSE06, by the DFT code, on the structure that r²SCAN+rVV10 relaxed in the DFT code, with the screening's full dependence on frequency and without spin–orbit coupling or phonons."], "values": {"band_gap_by_G₀W₀_from_HSE06_in_eV": 6.63, "least_direct_gap_by_G₀W₀_from_HSE06_in_eV": 6.63, "excess_of_the_least_direct_gap_over_the_band_gap_by_G₀W₀_from_HSE06_in_eV": 0}, "structure": {"cell": {"a": 7.303}, "sites": [["Rb", "4a", 0, 0, 0], ["I", "4b", 0.5, 0.5, 0.5]], "relaxed_in": "r²SCAN+rVV10", "starting_structure": "a measured one from the Crystallography Open Database"}, "notes_on_the_results": {"notes": ["Band gap by G₀W₀: 6.63 eV, direct, at Γ.", "In HSE06, G₀W₀'s two edge states lie 4.93 eV apart. With bare exact exchange in place of HSE06's exchange and correlation they would lie 10.6 eV apart, so screening takes back 4.0 eV. The quasiparticles' weights Z are 0.83 at the top and 0.87 at the bottom.", "Convergence: 64 k-points, with the screening and the empty bands cut off at 100 eV, give an unconverged 6.48 eV. Extrapolating the mesh, from 27 and 64 points, changes that by −0.01 eV. Extrapolating the basis, by runs with harder PAW files and cutoffs of up to 400 eV on a coarser mesh, from r²SCAN, and by a remainder that is fitted to higher cutoffs in small cells, changes it by +0.17 eV. The numerical error is about ±0.06 eV, mostly from the basis.", "Spin–orbit coupling narrows r²SCAN's gap by 0.31 eV."], "on_the_method": {"caveats": ["The numerical error is about ±0.06 eV, mostly from the basis."], "uncertainty_of_the_calculation": {"band gap": "0.06 eV"}}}, "run_times": {"this_calculation": ["G₀W₀@HSE06 quasiparticle energies with their ground state, 2 runs (2 atoms, 234 bands, 100 eV screening cutoff): 2.2 min (4×4×4 k-mesh) and 2.2 min (3×3×3 k-mesh) on 4 vCPUs (Intel Xeon).", "G₀W₀@r²SCAN quasiparticle energies with their ground state, 4 runs (2 atoms, 2×2×2 k-mesh): from 10 s (234 bands, 100 eV screening cutoff) to 6.0 min (1,782 bands, 400 eV screening cutoff) on 4 vCPUs (Intel Xeon), summing to 8.5 min.", "r²SCAN+rVV10 single point with band energies (2 atoms, 5×5×5 k-mesh, bands at 3 k-points): 3 s on 4 vCPUs (Intel Xeon).", "r²SCAN single point, 2 runs (2 atoms): 4 s (5×5×5 k-mesh) and 4 s (7×7×7 k-mesh) on 4 vCPUs (Intel Xeon).", "r²SCAN single point with band energies, 2 runs (2 atoms, 5×5×5 k-mesh): 3 s (bands at 2 k-points) and 5 s (bands at 29 k-points) on 4 vCPUs (Intel Xeon).", "r²SCAN+SOC single point with band energies (2 atoms, 5×5×5 k-mesh, with a search for the band edges over many further k-points): 7 s on 4 vCPUs (Intel Xeon).", "Together these used 53 vCPU-minutes."]}}